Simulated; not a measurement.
{"material": "amorphous Hf₀.₆Ti₀.₄O₂ on 4H-SiC", "family": "amorphous insulators on GaN and silicon carbide", "design": {"channel": "4H-SiC", "host": "Hf", "guest": "Ti", "share": 0.4, "nitrogen": 0}, "what": "one cell of amorphous Hf₀.₆Ti₀.₄O₂", "formula": "Hf21Ti14O70", "method": "Quenched from the melt with the learned potential PET-MAD, which also gave the vibrations, and relaxed with its cell in r²SCAN (our DFT code). The gap with vibrations is from one snapshot, so its difference from the gap at rest is noisy. A gap is at Γ. It passes over one filled level for every 20 anions, and up to as many empty ones that are spread over fewer than ten atoms. The optical permittivity is from r²SCAN in VASP.", "check_against_measurements": {"summary": "Barriers for holes were compared with 18 photoemission values from three groups, mostly of simple oxides on GaN. A change of insulator within one group's values was 0.63 eV off, against 1.03 eV for predicting no change, but among the metal oxides alone it was hardly better than predicting no change. Barriers for electrons failed the same check (1.6 eV off, no better than no change), and oxynitrides, the interface's own dipole and the other properties are unchecked.", "properties": {"barrier for holes": {"bar": "missed, with an error in a change of 0.63 eV, where 0.5 was allowed and predicting no change gives 1.03", "least_change_taken_as_resolved": "0.65 eV"}}, "failed": {"barrier for electrons": "an error in a change of 1.63 eV, against a bar of 0.50 and 1.60 for predicting no change"}}, "known_limit": "Against 12 measured cases on GaN and SiC, ten of this method's conduction edges were within about 0.8 eV, as often high as low. MgO's was about 3 eV too low, and that of an oxide of Al and Ti 1.5 eV too high. So a change in the barrier for electrons between insulators was no better than predicting none.", "caveats": ["By our own rule, a cell is partly crystallised if its cations' strongest Bragg peak is over half a perfect crystal's. Glassy ones have 0.15 to 0.4 of it, and some lie between.", "The hybrid's gaps of these glasses can miss those of real films by about 2 eV either way. Silica's is 9.9 eV against a measured 8.9 (Afanas'ev and Stesmans, 2000), and MgO's barriers on GaN are 2.3 eV for holes and 0.1 for electrons, against a measured 1.2 and 2.8 (Supardan and colleagues, 2019)."], "quench_ps": 14.1, "partly_crystallised": false, "density_g_cm3": 6.932, "optical_permittivity_zz": 4.482, "gap_ev": {"r2scan": 3.72, "hse06": 4.968, "dielectric_dependent_pbe0": 5.472, "dielectric_dependent_pbe0_with_vibrations": 5.33}, "cations": {"Hf": {"anions_around": 6.524, "median_bond_angstrom": 2.101}, "Ti": {"anions_around": 5.143, "median_bond_angstrom": 1.913}}, "largest_force_left_ev_angstrom": 0.021, "structure_from_learned_potential": {"lattice_angstrom": [[11.05, 0.0, 0.0], [0.0, 11.05, 0.0], [0.0, 0.0, 11.05]], "sites_fractional": [["Hf", 0.0834, 0.1571, 0.0292], ["O", 0.893, 0.4835, 0.3099], ["O", 0.848, 0.9414, 0.0455], ["Hf", 0.7024, 0.1984, 0.3661], ["O", 0.7115, 0.5105, 0.1403], ["O", 0.3372, 0.3255, 0.4805], ["O", 0.1314, 0.9918, 0.0967], ["O", 0.1836, 0.9934, 0.6113], ["O", 0.2222, 0.473, 0.0664], ["O", 0.7651, 0.7623, 0.2432], ["O", 0.0988, 0.2559, 0.1805], ["O", 0.8871, 0.2445, 0.4003], ["O", 0.7143, 0.9045, 0.7292], ["O", 0.2894, 0.0314, 0.8341], ["Ti", 0.7957, 0.7845, 0.0721], ["Hf", 0.3108, 0.8923, 0.5347], ["Ti", 0.4228, 0.1825, 0.4104], ["O", 0.6604, 0.5708, 0.8856], ["Hf", 0.6984, 0.2413, 0.8072], ["Ti", 0.6029, 0.3807, 0.0911], ["O", 0.7569, 0.0493, 0.26], ["Hf", 0.3943, 0.2035, 0.8376], ["Hf", 0.4786, 0.4599, 0.4211], ["O", 0.4915, 0.8677, 0.9033], ["O", 0.5349, 0.1432, 0.2893], ["O", 0.678, 0.0623, 0.4839], ["O", 0.2929, 0.2018, 0.6838], ["Ti", 0.7568, 0.5929, 0.2884], ["O", 0.0228, 0.0671, 0.8618], ["O", 0.6443, 0.8367, 0.5178], ["O", 0.3153, 0.1445, 0.2826], ["O", 0.583, 0.2165, 0.0685], ["Hf", 0.3738, 0.5186, 0.1451], ["Hf", 0.6257, 0.7477, 0.8426], ["O", 0.5475, 0.8603, 0.2762], ["Ti", 0.2605, 0.365, 0.629], ["O", 0.2207, 0.5355, 0.6345], ["O", 0.7103, 0.6567, 0.6814], ["O", 0.8161, 0.2332, 0.6672], ["Ti", 0.1101, 0.4411, 0.9573], ["Hf", 0.0716, 0.7144, 0.7545], ["O", 0.9539, 0.8673, 0.6889], ["Hf", 0.0325, 0.9519, 0.4948], ["Hf", 0.6984, 0.9021, 0.3549], ["Ti", 0.803, 0.5129, 0.683], ["Ti", 0.9577, 0.5608, 0.4588], ["O", 0.7401, 0.3465, 0.9634], ["Hf", 0.8096, 0.7847, 0.5941], ["O", 0.5797, 0.0047, 0.0828], ["O", 0.4957, 0.399, 0.2268], ["Ti", 0.3458, 0.8781, 0.829], ["Ti", 0.3501, 0.6352, 0.6443], ["Hf", 0.5203, 0.4775, 0.7951], ["Hf", 0.2321, 0.7002, 0.3408], ["O", 0.336, 0.5385, 0.331], ["O", 0.27, 0.8023, 0.962], ["O", 0.095, 0.0256, 0.3467], ["O", 0.2421, 0.7723, 0.7132], ["O", 0.7496, 0.2787, 0.2045], ["O", 0.3554, 0.1885, 0.0148], ["O", 0.9922, 0.1036, 0.5947], ["O", 0.4386, 0.8845, 0.6714], ["O", 0.4606, 0.5077, 0.6017], ["O", 0.8933, 0.6572, 0.0701], ["O", 0.869, 0.8926, 0.4527], ["O", 0.3483, 0.3883, 0.7803], ["O", 0.1402, 0.8051, 0.4805], ["O", 0.4886, 0.4768, 0.0087], ["Ti", 0.2283, 0.0053, 0.2524], ["O", 0.5385, 0.309, 0.8638], ["O", 0.1338, 0.2804, 0.8984], ["O", 0.9686, 0.4257, 0.0532], ["O", 0.5535, 0.1252, 0.7437], ["O", 0.358, 0.7127, 0.4985], ["O", 0.1055, 0.5749, 0.8637], ["O", 0.8287, 0.661, 0.4407], ["O", 0.9138, 0.1803, 0.0785], ["O", 0.4246, 0.0484, 0.5053], ["O", 0.6704, 0.4106, 0.7046], ["O", 0.6264, 0.5532, 0.373], ["O", 0.6327, 0.7522, 0.0364], ["O", 0.3817, 0.6943, 0.1644], ["O", 0.951, 0.6436, 0.6297], ["Hf", 0.8764, 0.944, 0.8527], ["Hf", 0.1288, 0.1283, 0.7216], ["O", 0.3006, 0.888, 0.3463], ["O", 0.7653, 0.0939, 0.8923], ["O", 0.5639, 0.2958, 0.4481], ["O", 0.1018, 0.5855, 0.3953], ["Hf", 0.4841, 0.8389, 0.1132], ["O", 0.8932, 0.4339, 0.5559], ["Hf", 0.7397, 0.1101, 0.0842], ["Hf", 0.9353, 0.3215, 0.2101], ["Ti", 0.4533, 0.115, 0.1319], ["Hf", 0.8153, 0.5169, 0.9782], ["O", 0.3586, 0.9722, 0.1303], ["O", 0.1419, 0.7576, 0.189], ["O", 0.4548, 0.6542, 0.7844], ["O", 0.0972, 0.3026, 0.6322], ["Hf", 0.5838, 0.9892, 0.622], ["O", 0.0335, 0.8188, 0.9046], ["O", 0.8021, 0.7757, 0.8895], ["Ti", 0.9334, 0.2619, 0.563], ["Ti", 0.134, 0.8299, 0.0423], ["O", 0.8887, 0.4852, 0.8131]]}, "structure_after_r2scan": {"lattice_angstrom": [[10.911, 0.279, 0.279], [0.279, 11.331, -0.206], [0.279, -0.206, 10.749]], "sites_fractional": [["Hf", 0.0945, 0.1372, 0.022], ["O", 0.8988, 0.475, 0.3051], ["O", 0.8464, 0.9351, 0.0418], ["Hf", 0.695, 0.1958, 0.3709], ["O", 0.7286, 0.4997, 0.1387], ["O", 0.3248, 0.3479, 0.4836], ["O", 0.1281, 0.9808, 0.1036], ["O", 0.1882, 0.9948, 0.6108], ["O", 0.24, 0.4684, 0.0654], ["O", 0.7616, 0.7546, 0.2383], ["O", 0.1008, 0.2298, 0.1856], ["O", 0.879, 0.2405, 0.3935], ["O", 0.7114, 0.9023, 0.7285], ["O", 0.2849, 0.043, 0.8386], ["Ti", 0.7943, 0.7789, 0.0601], ["Hf", 0.3196, 0.89, 0.53], ["Ti", 0.4026, 0.1859, 0.435], ["O", 0.693, 0.5772, 0.8718], ["Hf", 0.6807, 0.2374, 0.8045], ["Ti", 0.6243, 0.374, 0.0961], ["O", 0.7498, 0.0501, 0.2559], ["Hf", 0.3706, 0.2179, 0.8426], ["Hf", 0.4765, 0.46, 0.4268], ["O", 0.4902, 0.8803, 0.9049], ["O", 0.5106, 0.1582, 0.2899], ["O", 0.6704, 0.062, 0.4828], ["O", 0.2978, 0.2139, 0.6675], ["Ti", 0.7587, 0.5916, 0.2885], ["O", 0.028, 0.0561, 0.8556], ["O", 0.6435, 0.8393, 0.5126], ["O", 0.2763, 0.1429, 0.3496], ["O", 0.593, 0.2172, 0.0388], ["Hf", 0.3864, 0.5237, 0.1446], ["Hf", 0.6295, 0.7578, 0.836], ["O", 0.5454, 0.8753, 0.2739], ["Ti", 0.2384, 0.3767, 0.6376], ["O", 0.212, 0.5606, 0.649], ["O", 0.6998, 0.6621, 0.6689], ["O", 0.787, 0.2217, 0.644], ["Ti", 0.1496, 0.434, 0.939], ["Hf", 0.0811, 0.6953, 0.7481], ["O", 0.9583, 0.8621, 0.6793], ["Hf", 0.0278, 0.9466, 0.5101], ["Hf", 0.7003, 0.9033, 0.3496], ["Ti", 0.8023, 0.5212, 0.6951], ["Ti", 0.9587, 0.5504, 0.4543], ["O", 0.7387, 0.3517, 0.9449], ["Hf", 0.8095, 0.7818, 0.5888], ["O", 0.5845, 0.0077, 0.0762], ["O", 0.5021, 0.4003, 0.2258], ["Ti", 0.3427, 0.8887, 0.835], ["Ti", 0.3564, 0.6433, 0.6529], ["Hf", 0.541, 0.4949, 0.8101], ["Hf", 0.2305, 0.7012, 0.339], ["O", 0.3379, 0.5415, 0.3316], ["O", 0.282, 0.8142, 0.9807], ["O", 0.0717, 0.0111, 0.3484], ["O", 0.2452, 0.7771, 0.7271], ["O", 0.7416, 0.2742, 0.2007], ["O", 0.3538, 0.2018, 0.0261], ["O", 0.9942, 0.1124, 0.5971], ["O", 0.4392, 0.8816, 0.6744], ["O", 0.4564, 0.5041, 0.6178], ["O", 0.8959, 0.6517, 0.0548], ["O", 0.8706, 0.8875, 0.4504], ["O", 0.2853, 0.4004, 0.8093], ["O", 0.1474, 0.8033, 0.489], ["O", 0.5144, 0.4821, 0.0066], ["Ti", 0.2165, 0.0139, 0.2664], ["O", 0.5102, 0.3243, 0.8298], ["O", 0.1538, 0.2489, 0.8894], ["O", 0.989, 0.4052, 0.0438], ["O", 0.5425, 0.1201, 0.7589], ["O", 0.3693, 0.7093, 0.5013], ["O", 0.1066, 0.5754, 0.8798], ["O", 0.8328, 0.6579, 0.434], ["O", 0.9184, 0.1738, 0.0693], ["O", 0.4277, 0.0408, 0.5111], ["O", 0.6817, 0.4132, 0.7052], ["O", 0.6251, 0.5522, 0.3745], ["O", 0.6281, 0.7559, 0.0329], ["O", 0.3871, 0.6974, 0.1705], ["O", 0.9462, 0.6393, 0.6297], ["Hf", 0.8834, 0.941, 0.847], ["Hf", 0.131, 0.1364, 0.7197], ["O", 0.2951, 0.8868, 0.3386], ["O", 0.7724, 0.0945, 0.8793], ["O", 0.5566, 0.2991, 0.458], ["O", 0.1043, 0.5862, 0.3981], ["Hf", 0.4719, 0.8482, 0.1156], ["O", 0.8888, 0.43, 0.5549], ["Hf", 0.7458, 0.104, 0.0762], ["Hf", 0.9382, 0.3103, 0.2031], ["Ti", 0.4647, 0.1229, 0.1243], ["Hf", 0.8449, 0.5003, 0.9751], ["O", 0.3588, 0.999, 0.1398], ["O", 0.1341, 0.7433, 0.1896], ["O", 0.4619, 0.6616, 0.7965], ["O", 0.0872, 0.311, 0.6368], ["Hf", 0.5776, 0.9902, 0.6258], ["O", 0.0417, 0.8124, 0.9012], ["O", 0.8088, 0.7768, 0.8774], ["Ti", 0.9192, 0.2614, 0.5584], ["Ti", 0.1291, 0.8231, 0.0474], ["O", 0.9121, 0.4739, 0.8012]]}, "run_times": ["r²SCAN and HSE06 on the channel's crystal in our DFT code (8 atoms): 8 s on 16 vCPUs (Intel Xeon).", "melt, quench and vibrations of the glass with PET-MAD, 6 runs (105 atoms): 1,919 to 3,175 s each on 4 vCPUs (AMD EPYC).", "r²SCAN relaxation of the glass in our DFT code, 6 runs (105 atoms): 136 to 359 s each on 16 vCPUs (AMD EPYC).", "levels of the glass in our DFT code, once with HSE06 and twice with dielectric-dependent PBE0, 6 runs (105 atoms): 445 to 846 s each on 16 vCPUs (AMD EPYC, Intel Xeon).", "melt and quench of the insulator on the channel with PET-MAD, 10 runs (270 atoms): 903 to 2,953 s each on 16 vCPUs (AMD EPYC, Intel Xeon).", "r²SCAN relaxation of the stack in our DFT code, 10 runs (366 atoms): 216 to 554 s each on 16 vCPUs (AMD EPYC, Intel Xeon)."]}